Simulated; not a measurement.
{"formula": "CaB4O7", "space_group": "Pmn2_1", "property": "surface energy and band edges", "of": {"face": "(1 1 0)", "termination": "BO, with 2 O at 0.29 Å beneath it as cut"}, "method": {"name": "r²SCAN on a slab, with HSE06 for the band edges that are marked so", "program": "dft", "known_error": "In our tests on ten faces, ionisation energies were on average 0.4 eV off in HSE06 and 0.8 in r²SCAN, and up to 1.1 and 1.7 too low (MgO), and seven faces' affinities 0.3 and 0.4 eV off on average, and up to 0.9 and 1.2; the surface energy is untested."}, "notes": ["The cut parts groups that share a corner in the crystal, and leaves the bridging O on only one of them. Such a face may bond again in a way that wasn't found, and lie much lower.", "The band edges are the crystal's own, and leave out the face's states in the gap.", "The slab is bare and stoichiometric. A learned potential (PET-OMat) chose its cut and starting positions, from which r²SCAN relaxed it, with its middle held. A reconstruction may have been missed.", "The remaining notes are on the crystal's structure and ground state.", "A real form can lie above another if it is made at high pressure or temperature. DFT can also misrank two forms, as r²SCAN puts rutile above anatase, and hcp Co above bcc.", "The gap in r²SCAN is typically 20 to 30% too narrow, by our tests."], "caution": "Some of these results are doubtful; see the notes after them.", "structure": {"cell": {"a": 10.583, "b": 4.367, "c": 4.192}, "sites": [["Ca", "2a", 0, 0.1955, 0], ["B", "4b", 0.1206, 0.6731, 0.4933], ["B", "4b", 0.2493, 0.8218, 0.0164], ["O", "2a", 0, 0.7831, 0.6033], ["O", "4b", 0.1336, 0.7229, 0.1529], ["O", "4b", 0.1378, 0.3522, 0.5704], ["O", "4b", 0.2251, 0.8629, 0.6571]], "relaxed_in": "r²SCAN", "starting_structure": "a calculated one from the Materials Project", "slab": {"atoms": 120, "thickness_A": 20.2, "surface_cell": {"a": 4.19, "b": 11.45, "gamma": 90.0}}}, "values": {"surface_energy_J_per_m2": 1.03, "ionisation_energy_eV": 7.24, "electron_affinity_eV": 0.13, "ionisation_energy_hse06_eV": 8.1, "electron_affinity_hse06_eV": -0.48, "gap_at_face_eV": 6.25, "empty_surface_states_below_conduction_bottom_eV": 0.86, "tensile_surface_stress_averaged_over_directions_N_per_m": -1.2, "outer_atoms_move_out_from_slab_middle_A": {"B": 0.04, "O": -0.24}}, "ground_state": {"method": "r²SCAN", "program": "dft", "energy_above_hull_meV_per_atom": 6, "magnetic_order": "none"}, "notes_on_the_results": {"notes": ["Relaxing moves O atoms by up to 1.5 Å, so the values are of a face that has rearranged, and may no longer end as it was cut.", "The lowest of the face's empty states lies only 1.00 eV under the vacuum level, and so may reach well outside the face.", "The gap is wider than any in our tests, so the band edges may be off by more than in those.", "The cut breaks 12.5 B–O (1.44 to 1.52 Å) and 8.3 Ca–O (2.58 to 2.78 Å) bonds per nm², besides 8.3 Ca–O (3.06 to 3.14 Å) contacts, for the two new faces together.", "The remaining notes are on the crystal's structure and ground state.", "The crystal lies 6 meV per atom above another structure of this formula, one from the Materials Project in space group P2_1/c."]}, "run_times": {"this_property": ["The learned potential PET-OMat, first guess at the structure, which DFT may not use (24 atoms): 9 s on 4 vCPUs (AMD EPYC).", "The learned potential PET-OMat, screening and relaxations of candidate slabs, 4 runs: from 2.0 min (at most 128 atoms, 1 face) to 16 min (at most 128 atoms, 13 faces) on 16 vCPUs (AMD EPYC), summing to 29 min.", "r²SCAN relaxation in a fixed cell, 8 runs (cell with vacuum): from 11 s (24 atoms, 16 k-points, 5 steps) to 54 s (120 atoms, 8 k-points, 7 steps) on 16 vCPUs (AMD EPYC), summing to 4.2 min.", "r²SCAN single point, 9 runs (cell with vacuum): from 16 s (72 atoms, 10 k-points) to 35 s (96 atoms, 15 k-points) on 16 vCPUs (AMD EPYC), summing to 3.5 min.", "r²SCAN single point, 8 runs: from 11 s (24 atoms, 60 k-points) to 35 s (72 atoms, 6 k-points, cell with vacuum) on 4 vCPUs (AMD EPYC), summing to 2.5 min.", "r²SCAN single point with band energies, 4 runs (cell with vacuum): from 43 s (48 atoms, 25 k-points, bands at 56 k-points) to 1.9 min (96 atoms, 15 k-points, bands at 35 k-points) on 16 vCPUs (AMD EPYC), summing to 5.9 min.", "r²SCAN single point with band energies, 2 runs (24 atoms, 36 k-points, bands at 1 k-point): 11 to 16 s each on 4 vCPUs (AMD EPYC).", "HSE06 single point with band energies (24 atoms, 36 k-points, bands at 2 k-points): 24 s on 16 vCPUs (AMD EPYC).", "HSE06 single point, 4 runs (cell with vacuum): from 17 s (24 atoms, 9 k-points) to 68 s (72 atoms, 6 k-points) on 16 vCPUs (AMD EPYC), summing to 3.2 min.", "Together these used 12 vCPU-hours.", "These runs were for 4 cuts of its faces together."]}}